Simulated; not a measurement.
{"formula": "ZrPd3", "space_group": "P6_3/mmc", "property": "relaxed structure and ground state", "method": {"name": "r²SCAN+D3", "program": "dft", "in_general": "The crystal is relaxed with density functional theory in a plane-wave PAW code, using r²SCAN+D3, with spin. That is r²SCAN, a meta-GGA functional, with the D3(BJ) correction for dispersion forces. DFT starts from a learned potential's guess (PET-MAD or PET-OMat) where that lies near the starting structure, and from the starting structure too where the guess goes far. A few collinear magnetic orders are tried wherever a moment survives, and the relaxation keeps the starting symmetry unless such an order lowers it. All this is at 0 K, for perfectly ordered crystals, without zero-point energy, spin–orbit coupling or a Hubbard U. D3 adds an attraction between pairs of atoms, whose strength goes by their elements and their numbers of neighbours. It is used with Becke–Johnson damping and without its three-body term. D4 has one, but its pair terms differ too, since they depend on charges and have other fitted numbers. In the binding between layers, chains or molecules, that difference outweighed the triples in about half of 38 crystals that we compared. For some elements the pairs' strength can change abruptly with the number of neighbours, which put steps of up to 75 meV per atom in the energies of their measured crystals as we scaled the cells. Such steps turned up with Cr, Mn, Fe, Co, Ni, Ge, Mo, Tc, Ru, Pd, In, Sn, W, Re, Tl and Pb, though seldom with some of them."}, "notes": ["The dispersion term of r²SCAN+D3 can change abruptly with an atom's number of neighbours. As we scaled measured crystals' cells, this put steps of up to 2 meV per atom in the energies of some with Pd. We didn't check this crystal or its elements' references for such a step. One could make its cell and energy wrong."], "values": {"volume_Å3_per_atom": 15.73, "density_g_per_cm3": 10.83, "formation_energy_eV_per_atom": -0.86, "band_gap_eV": 0.0, "magnetic_order": "none"}, "structure": {"cell": {"a": 5.611, "c": 9.229}, "sites": [["Zr", "2a", 0, 0, 0], ["Zr", "2c", "1/3", "2/3", 0.25], ["Pd", "6g", 0.5, 0, 0], ["Pd", "6h", 0.8304, 0.6608, 0.25]], "relaxed_in": "r²SCAN+D3", "starting_structure": "a measured one from the Crystallography Open Database", "before_relaxation": {"space_group": "P6_3/mmc", "cell": {"a": 5.612, "c": 9.235}, "sites": [["Zr", "2a", 0, 0, 0], ["Zr", "2c", "1/3", "2/3", 0.25], ["Pd", "6g", 0.5, 0, 0], ["Pd", "6h", 0.833, 0.666, 0.25]]}}, "measured": ["Measured at an unlisted temperature: a = 5.612 Å and c = 9.235 Å (Transactions of the Metallurgical Society of AIME 215, 976, 1959; COD 1523504). The relaxed volume is 0.1% smaller. In the measured cell, the relaxed fractional coordinates put every atom within 0.03 Å of its measured place."], "notes_on_the_results": {"notes": ["Relaxed ZrPd₃: space group P6_3/mmc, 16 atoms in the primitive cell, 15.73 Å³ per atom, 10.83 g/cm³", "Neighbours: Zr1 has 12 Pd (6 at 2.81 and 6 at 2.84 Å) [cuboctahedron]. Zr2 has 12 Pd (6 at 2.81 and 6 at 2.82 Å) [anticuboctahedron]. Pd1 has 4 Zr (2 at 2.81 and 2 at 2.82 Å) and 8 Pd at 2.81 Å [cuboctahedron]. Pd2 has 8 Pd (2 at 2.76, 4 at 2.81 and 2 at 2.86 Å) and 4 Zr (2 at 2.81 and 2 at 2.84 Å) [anticuboctahedron]. The shortest Zr–Zr distance is 3.98 Å.", "Formation energy: −0.860 eV per atom, from ω-Zr (space group P6/mmm; r²SCAN+D3 puts this form 16 meV per atom lower than hcp Zr) and fcc Pd (space group Fm-3m, ferromagnetic in r²SCAN+D3, unlike the real metal; the moments lower it by about 10 meV per atom).", "Magnetism: no moments. No lower state came from starting with parallel spins.", "Band gap (r²SCAN+D3): none, so it is a metal. Its electrons could fill whole bands, but these overlap the next by at least 1.19 eV. The density of states at the Fermi level, averaged over about 0.1 eV, is 0.19 per eV per atom."]}, "run_times": {"this_calculation": ["r²SCAN+D3 single point, 5 runs (16 atoms): from 16 s (196 k-points, light settings) to 33 s (486 k-points) on 4 vCPUs (AMD EPYC), summing to 2.1 min.", "r²SCAN+D3 relaxation (16 atoms, 196 k-points, 6 steps): 11 s on 16 vCPUs (AMD EPYC).", "r²SCAN+D3 single point with band energies (16 atoms, 245 k-points, bands at 90 k-points): 12 s on 16 vCPUs (AMD EPYC).", "s-dftd3, D3 dispersion energies at several volumes (16 atoms): 1 s on 4 vCPUs (AMD EPYC).", "Together these used 14 vCPU-minutes."]}}